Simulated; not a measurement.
{"formula": "PdSeO3", "space_group": "C2/m", "property": "relaxed structure and formation energy", "method": {"name": "r²SCAN+rVV10", "program": "dft", "known_error": "On layered crystals in our tests, it missed measured formation enthalpies by 0.08 eV per atom and volumes by 1.9% on average. Its competing phases and elements may have used any of our builds. Put on one zero, their energies agreed within 0.13 meV per atom in nine of ten, but about one magnetic run in fifty ended in another state."}, "notes": ["A learned potential took the relaxation's first steps, and DFT finished it. No distortion of lower symmetry was looked for, except any that an order of spins or orbitals brings, so the crystal may be unstable against one.", "The hull is built from a list of measured and predicted phases of these elements, in the same method. Most of those were relaxed by a learned potential and then loosely by DFT, which in a few left the potential's cell as it was.", "In our tests the cohesive energies of 22 transition metals missed by 0.4 eV per atom on average, and a compound carries its elements' errors in proportion.", "A label such as O1 counts that element's sites, in the structure's order."], "caution": "Some of these results are doubtful; see the notes after them.", "structure": {"cell": {"a": 6.582, "b": 7.082, "c": 7.017, "beta": 117.35}, "sites": [["Pd", "4e", 0.25, 0.25, 0], ["Se", "4i", 0.1691, 0, 0.3556], ["O", "4i", 0.1136, 0, 0.8655], ["O", "8j", 0.2244, 0.3083, 0.7096]], "relaxed_in": "r²SCAN+rVV10", "before_relaxation": {"source": "a calculated one from the Materials Project", "space_group": "C2/m", "cell": {"a": 6.95, "b": 7.033, "c": 7.047, "beta": 118.27}, "sites": [["Pd", "4e", 0.25, 0.25, 0], ["Se", "4i", 0.166, 0, 0.3529], ["O", "4i", 0.109, 0, 0.8655], ["O", "8j", 0.2353, 0.3057, 0.7135]]}}, "values": {"formation_energy_eV_per_atom": -0.699, "energy_above_hull_meV_per_atom": 7, "cohesive_energy_eV_per_atom": 3.84, "band_gap_eV": 0.73, "gap_is_direct": true, "least_direct_gap_eV": 0.73, "density_g_per_cm3": 5.34, "volume_Å3_per_atom": 14.53, "magnetic_order": "none", "dimensions_of_bonding": 2, "is_polar": false, "nearest_neighbours_Å": {"Se–O": 1.68, "Pd–O": 2.01}, "neighbours": {"Pd": "4 O at 2.01 Å [PdO₄ square, angles 84 to 96°]", "Se": "3 O (2 at 1.68 and 1 at 1.79 Å) [SeO₃ trigonal pyramid]", "O1": "1 Se at 1.79 Å and 2 Pd at 2.01 Å", "O2": "1 Se at 1.68 Å and 1 Pd at 2.01 Å (Se–O–Pd 126°)"}, "shortest_distances_of_other_pairs_Å": {"Pd–Pd": 3.29}, "lowest_mixture_of_other_formulas": [{"formula": "PdSe2O5", "space_group": "C2/c", "share_of_atoms": 0.8, "formation_energy_eV_per_atom": -0.73, "structure_is_from": "the Materials Project"}, {"formula": "PdO", "space_group": "P4_2/mmc", "share_of_atoms": 0.2, "formation_energy_eV_per_atom": -0.611, "structure_is_from": "the Materials Project"}], "energy_above_that_mixture_meV_per_atom": 7}, "measured": ["Measured on PdSeO3 (P21/m): optical gap 2.71 eV (nanostructure, 2 layers, UV-vis absorption).", "Measured on PdSeO3 (P21/m): volume 15.14 Å³/atom (193 K, diffraction)."], "notes_on_the_results": {"notes": ["Through its 4 O, Pd shares corners with 2 Pd (Pd–O–Pd 123°) and 4 Se. Through its 3 O, Se shares corners with 4 Pd.", "The strongest bonds, judged by their lengths, form layers, and the shortest contact between those is O–O at 3.07 Å.", "The formation energy is relative to fcc Pd (ferromagnetic in r²SCAN+rVV10, unlike the real metal; the moments lower that metal by about 10 meV per Pd atom), trigonal Se and O₂ molecules.", "Another structure of this formula, a measured one (COD 4333283) in space group P2_1/m, lies 2 meV per atom below the crystal, which counts as a tie, and its volume is about 3% larger.", "No moments survive from a start with parallel spins.", "The band gap is direct, at Γ.", "In our tests on compounds of Rh, Ir, Pd, Pt or Au with oxygen or a halogen, so narrow a gap in r²SCAN+rVV10 was typically 45 to 65% narrower than HSE06's, which may itself be too wide."]}, "run_times": {"relaxation_and_ground_state": ["r²SCAN+rVV10 single point (10 atoms, 64 k-points, spin-polarised): 14 s on 4 vCPUs (AMD EPYC).", "r²SCAN+rVV10 single point (10 atoms, 288 k-points): 8 s on 16 vCPUs (AMD EPYC).", "r²SCAN+rVV10 relaxation, 2 runs (10 atoms): 12 s (288 k-points, 2 steps) and 13 s (128 k-points, 13 steps) on 16 vCPUs (AMD EPYC).", "r²SCAN+rVV10 single point with band energies (10 atoms, 144 k-points, bands at 258 k-points): 7 s on 16 vCPUs (AMD EPYC).", "r²SCAN+rVV10 single point with band energies (10 atoms, 144 k-points, bands at 22 k-points): 11 s on 4 vCPUs (AMD EPYC).", "Together these used 12 vCPU-minutes."]}}